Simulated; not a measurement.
{"film": "amorphous InGaZnO₄", "defect": "one added H", "method": "Plane-wave PAW DFT in VASP 6.6.1, with the potentials In_d, Ga_d_GW, Zn, O and H, at 450 eV, in a periodic amorphous cell of about 72 metal atoms, made self-consistent at the one k-point (¼, ¼, ¼). Each run begins with a rough one in PBEsol, which in a charged cell gives a BRMIX warning, as it starts from neutral atoms. Every run is a single point at a structure that r²SCAN relaxed in our DFT code, in a cell that a learned potential had quenched. A defect's structure is a minimum from a search about one site. It needn't be the lowest there, nor its charge the stable one. The cell has one defect for about 100 O, and a uniform background cancels any charge. Its O are matched to the perfect film's by the least movement, which also names any vacant site, and a distance from the defect is from the nearest of that site and its H. The O K edge is the absorption of X-rays by one O's 1s electron, in the dipole approximation, as the mean of three polarisations. The cell is made self-consistent, without spin, with a whole 1s electron or half of one taken from that O and from the cell, in the meta-GGA r²SCAN or LAK. With that density held, the empty levels are found at four special k-points. A line's energy is its level, plus the cost in total energy of the whole hole in the same functional, plus one constant for each method, which puts crystalline ZnO's highest peak at 537.6 eV, the median of seven published spectra, which span 1.1 eV. Lines are Gaussians, 1 eV wide at half height, and there are no vibrations or excitations of a second electron. Everything is for 528 to 548 eV. The edge is where the cross-section first reaches 0.25 Mb, the mean energy is weighted by it, and a peak is a maximum that stands out by 3% of the highest. An initial-state shift is the depth of r²SCAN's 1s level with no hole, less the mean in the perfect cell. For that, the levels of the half of the atoms that lie furthest from the defect are aligned with the perfect cell's. The O is the hydroxyl's, or at a vacancy the one within 4 Å whose level the vacancy changes most, up or down. It's compared with the O at the same site of the perfect film. A film's spectrum would be the mean over all its O. The initial-state shifts aren't corrected for the charged defect's periodic images or background. In, Ga and Zn count as bonded to O within 2.65, 2.35 and 2.5 Å, and to H within 2.45, 2.2 and 2.25, and H to O within 1.3.", "film's_making": "The film is modelled by 8 cubic, periodic and stoichiometric cells of 168 atoms, with no surface and no hydrogen of their own. A learned potential cooled each from a melt, at 10 K/ps from 1,900 to 700 K, at no pressure. r²SCAN relaxed the cells to zero pressure, though a cube keeps a shear stress of about 1 GPa, and aged them: it put a vacancy (neutral, and +2) or a proton at each O, or a hydride beside each metal atom, relaxed, undid that and relaxed again, and kept any form that was over 0.04 eV lower with no O–O or metal–metal bond. A wider search can still find lower ones. A sputtered or ALD film isn't made so, and its structure may differ.", "known_errors": "At three sites in r²SCAN with a whole hole, a 3×3×3 mesh in place of the four k-points changed the cross-section by 1% on average, and moved the edge and peaks by at most 0.1 eV, though a faint peak can come or go. No larger cell was tried, and no second code has repeated a spectrum.", "lab_check": "Six measured peaks of crystalline β-Ga₂O₃, In₂O₃ and Mg(OH)₂ were compared with our nearest ones. On the scale that we had fixed beforehand, from the highest peaks of ZnO and MgO, r²SCAN's with a whole hole were 1.0 eV off on average, or 30% of the peaks' spacing, which misses our bar of 15%. That matched different peaks of MgO, so after seeing the spectra we set the scale here on ZnO alone. On it the miss is 0.5 eV (15%) with a whole hole in either functional, which is no fresh test. Half a hole does as well on the oxides, but gives no separate first peak in the hydroxide. The heights weren't checked, and we found no measured spectrum of a film like these or of a defect.", "series": "O K edges: added H atoms in amorphous InGaZnO₄", "cell": {"name": "cell 1, site 81", "atoms_with_no_defect": "In24 Ga24 Zn24 O96", "side_Å": 12.93, "film's_density_g/cm³": 5.84}, "charge": "+1", "hydrogen_is": "a hydroxyl", "atoms_within_4_Å_of_the_defect_or_described_below,_by_their_numbers_in_this_cell,_xyz_in_Å": "H 168: 0.00 0.00 0.00; O 136: -0.67 0.70 -0.18; O 130: 1.61 -1.20 -0.08; Zn 67: -1.78 -0.44 -1.24; O 81: -1.20 -0.69 2.08; In 0: 0.99 -1.03 2.10; In 8: 0.72 2.46 0.38; Ga 44: -1.87 0.97 1.55; O 158: 1.68 1.02 1.78; In 7: 1.55 -0.03 -2.17; O 128: -0.33 -1.13 -2.40; O 77: 2.24 1.40 -0.88; O 117: -2.04 -2.32 -0.42; O 100: -0.94 2.54 1.75; Zn 68: 3.23 0.38 0.55; Ga 41: 2.00 -2.96 -0.50; Zn 61: -1.30 -3.27 1.13; O 102: 0.56 1.22 -3.52; O 148: -3.43 1.50 0.63; O 141: 0.31 -3.76 -0.51; O 145: 0.08 3.55 -1.38; O 156: 0.29 -3.08 2.36; In 2: -0.99 -3.13 -2.14", "about_this_form": ["A wider search in r²SCAN has since found a lower form at this site and charge."], "O": "atom 136", "is": "a hydroxyl's O", "neighbours_(and_how_many_O_each_metal_has)": "Zn at 1.91 Å (4 O), Ga at 2.13 Å (5 O), In at 2.31 Å (6 O); H at 0.979 Å", "from_the_defect_Å": 0.98, "in_the_perfect_film": "Zn at 1.84 Å (4 O), Ga at 1.91 Å (5 O), In at 2.15 Å (6 O)", "moved_from_there_Å": 0.24, "initial-state_shift_in_r²SCAN_eV": 1.25, "of_which_the_change_from_the_perfect_film_eV": 1.98, "absorption_in_the_perfect_film": {"cross-section_in_Mb_at_every_0.5_eV_from_528_eV": {"r²SCAN, whole hole": "0.00 0.00 0.00 0.00 0.01 0.03 0.08 0.17 0.32 0.50 0.65 0.75 0.83 0.80 0.75 0.78 0.77 0.70 0.70 0.74 0.71 0.72 0.78 0.79 0.75 0.69 0.56 0.46 0.42 0.38 0.34 0.31 0.28 0.27 0.28 0.32 0.36 0.37 0.36 0.36 0.39", "r²SCAN, half a hole": "0.00 0.00 0.00 0.01 0.03 0.06 0.12 0.21 0.32 0.41 0.52 0.71 0.84 0.77 0.79 0.90 0.84 0.78 0.81 0.79 0.78 0.84 0.89 0.93 1.02 0.98 0.80 0.65 0.56 0.50 0.43 0.38 0.33 0.32 0.35 0.38 0.39 0.39 0.39 0.41 0.45", "LAK, whole hole": "0.00 0.00 0.00 0.00 0.01 0.04 0.09 0.19 0.34 0.50 0.63 0.72 0.79 0.78 0.75 0.78 0.75 0.68 0.70 0.72 0.67 0.69 0.74 0.75 0.72 0.66 0.54 0.44 0.39 0.36 0.34 0.30 0.28 0.26 0.27 0.32 0.36 0.36 0.35 0.36 0.40"}, "peaks_in_eV_(and_Mb)": {"r²SCAN, whole hole": "534.1 (0.83), 535.7 (0.79), 537.5 (0.74), 539.3 (0.80)", "r²SCAN, half a hole": "534.0 (0.84), 535.6 (0.91), 540.1 (1.03)", "LAK, whole hole": "534.2 (0.80), 535.6 (0.78), 537.3 (0.72), 539.3 (0.75)"}, "edge_eV": {"r²SCAN, whole hole": 531.78, "r²SCAN, half a hole": 531.69, "LAK, whole hole": 531.7}, "mean_energy_eV": {"r²SCAN, whole hole": 538.6, "r²SCAN, half a hole": 538.89, "LAK, whole hole": 538.57}}, "absorption_with_the_defect": {"cross-section_in_Mb_at_every_0.5_eV_from_528_eV": {"r²SCAN, whole hole": "0.00 0.00 0.00 0.00 0.00 0.00 0.00 0.00 0.00 0.02 0.06 0.14 0.31 0.56 0.77 1.00 1.38 1.59 1.37 1.03 0.91 0.93 0.85 0.80 0.76 0.67 0.65 0.68 0.65 0.57 0.52 0.46 0.39 0.36 0.35 0.34 0.31 0.29 0.27 0.29 0.31", "r²SCAN, half a hole": "0.00 0.00 0.00 0.00 0.00 0.00 0.00 0.00 0.01 0.03 0.07 0.14 0.26 0.38 0.49 0.63 0.83 0.95 1.12 1.31 1.29 1.17 1.09 1.07 1.00 0.93 0.92 0.93 0.91 0.88 0.76 0.62 0.52 0.48 0.45 0.40 0.37 0.35 0.34 0.36 0.38", "LAK, whole hole": "0.00 0.00 0.00 0.00 0.00 0.00 0.00 0.00 0.00 0.02 0.06 0.14 0.30 0.56 0.77 0.99 1.37 1.56 1.35 1.02 0.90 0.92 0.85 0.77 0.74 0.65 0.62 0.65 0.64 0.57 0.51 0.45 0.38 0.35 0.34 0.34 0.31 0.29 0.27 0.28 0.31"}, "peaks_in_eV_(and_Mb)": {"r²SCAN, whole hole": "536.5 (1.59)", "r²SCAN, half a hole": "537.7 (1.33)", "LAK, whole hole": "536.4 (1.56)"}, "edge_eV": {"r²SCAN, whole hole": 533.86, "r²SCAN, half a hole": 533.97, "LAK, whole hole": 533.87}, "mean_energy_eV": {"r²SCAN, whole hole": 539.32, "r²SCAN, half a hole": 540.06, "LAK, whole hole": 539.31}}, "change_from_the_perfect_film_eV": {"edge": {"r²SCAN, whole hole": 2.07, "r²SCAN, half a hole": 2.28, "LAK, whole hole": 2.17}, "mean energy": {"r²SCAN, whole hole": 0.72, "r²SCAN, half a hole": 1.18, "LAK, whole hole": 0.74}}, "run_times": ["r²SCAN ground state, with core levels and field gradients, in VASP, 2 runs (168 to 169 atoms): 571 to 577 s each on 16 vCPUs (AMD EPYC, Intel Xeon).", "r²SCAN single point with a core hole, and its absorption at that density, in VASP, 2 runs (168 to 169 atoms): 2,006 to 2,490 s each on 16 vCPUs (AMD EPYC).", "r²SCAN single point with half a core hole, and its absorption at that density, in VASP, 2 runs (168 to 169 atoms): 1,563 to 2,484 s each on 16 vCPUs (AMD EPYC, Intel Xeon).", "LAK single point with a core hole, and its absorption at that density, in VASP, 2 runs (168 to 169 atoms): 1,964 to 3,030 s each on 16 vCPUs (AMD EPYC, Intel Xeon).", "LAK ground state, with core levels and field gradients, in VASP, 2 runs (168 to 169 atoms): 547 to 769 s each on 16 vCPUs (AMD EPYC, Intel Xeon)."]}